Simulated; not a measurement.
{"formula": "DyZnTl", "space_group": "P6_3/mmc", "property": "relaxed structure and formation energy", "method": {"name": "r²SCAN", "program": "our DFT code", "known_error": "On compounds of trivalent lanthanides with 4f in the core in our tests, it missed measured volumes by 1.5% and five formation enthalpies by 0.1 eV per atom on average. Its competing phases and elements may have used one too. Put on one zero, their energies agreed within 0.13 meV per atom in nine of ten, but about one magnetic run in fifty ended in another state."}, "notes": ["A learned potential took the relaxation's first steps, and DFT finished it. No distortion of lower symmetry was looked for, except any that an order of spins or orbitals brings, so the crystal may be unstable against one.", "The values with spin–orbit coupling rest on a further run, with no atom moved. All the others leave it out. In our tests on six compounds, our DFT code and VASP differed by 0.01 eV per atom on average in the coupling's effect on the formation energy. The coupling's change in the states at the Fermi level is from a coarse mesh of k-points, which in our tests left it up to 0.06 per eV per atom off.", "The hull is built from a list of measured and predicted phases of these elements, in the same method. Most of those were relaxed by a learned potential and then loosely by DFT, which in a few left the potential's cell as it was.", "The states at the Fermi level are averaged over about 0.1 eV.", "A real form can lie above another if it is made at high pressure or temperature. DFT can also misrank two forms, as r²SCAN puts rutile above anatase, and hcp Co above bcc.", "Dy is calculated as trivalent, with its 4f electrons held in the core, so their moment and levels are left out. Its PAW file is pslibrary's, regenerated with an added f projector that was set by agreement with VASP.", "Holding 4f in the core leaves false steps in formation energy from one lanthanide to the next. The energy above the hull mostly cancels these steps. A frozen 4f shell overstates the lanthanides' contraction. In our r²SCAN tests against measured cells, insulators' volumes were typically 2% too large with Pr or Nd and 1 to 2% too small with Dy to Tm, against 0.5% too large with Y, La or Lu.", "Its values with spin–orbit coupling are our DFT code's without it, plus the changes that VASP finds in r²SCAN, since our DFT code can't add it with our PAW files that hold 4f electrons in the core."], "values": {"formation_energy_eV_per_atom": -0.399, "energy_above_hull_meV_per_atom": 57, "band_gap_eV": 0.0, "states_at_fermi_level_per_eV_per_atom": 0.46, "unenhanced_sommerfeld_coefficient_mJ_per_K2_per_mol_of_atoms": 1.09, "density_g_per_cm3": 10.56, "volume_Å3_per_atom": 22.66, "magnetic_order_without_4f_moments": "none", "formation_energy_with_spin_orbit_eV_per_atom": -0.428, "band_gap_with_spin_orbit_eV": 0.0, "states_at_fermi_level_with_spin_orbit_per_eV_per_atom": 0.46, "dimensions_of_bonding": 3, "is_polar": false, "nearest_neighbours_Å": {"Zn–Tl": 2.67, "Dy–Zn": 3.24}, "neighbours": {"Dy": "6 Zn at 3.24 Å, 6 Tl at 3.24 Å and 2 Dy at 3.67 Å", "Zn": "3 Tl at 2.67 Å and 6 Dy at 3.24 Å", "Tl": "3 Zn at 2.67 Å and 6 Dy at 3.24 Å"}, "lowest_mixture_of_other_formulas": [{"formula": "Dy3Tl5", "space_group": "Pnma", "share_of_atoms": 0.533, "formation_energy_eV_per_atom": -0.412, "structure_is_by_analogy": true}, {"formula": "DyZn3", "space_group": "Pnma", "share_of_atoms": 0.267, "formation_energy_eV_per_atom": -0.413, "structure_is_from": "the Materials Project"}, {"formula": "DyZn2", "space_group": "Imma", "share_of_atoms": 0.2, "formation_energy_eV_per_atom": -0.455, "structure_is_from": "the Materials Project"}], "energy_above_that_mixture_meV_per_atom": 21}, "structure": {"cell": {"a": 4.627, "c": 7.332}, "sites": [["Dy", "2a", 0, 0, 0], ["Zn", "2c", "1/3", "2/3", 0.25], ["Tl", "2d", "1/3", "2/3", 0.75]], "relaxed_in": "r²SCAN", "before_relaxation": {"source": "a calculated one from the Materials Project", "space_group": "P6_3/mmc", "cell": {"a": 4.716, "c": 7.278}, "sites": [["Dy", "2a", 0, 0, 0], ["Zn", "2c", "1/3", "2/3", 0.25], ["Tl", "2d", "1/3", "2/3", 0.75]]}}, "notes_on_the_results": {"notes": ["The formation energy is relative to hcp Dy (taken without spin, though weak 5d moments would lower it by about 20 meV per atom), hcp Zn and hcp Tl.", "The crystal lies 57 meV per atom above another structure of this formula, one from OQMD in space group P6_3mc. That structure has a formation energy of −0.456 eV per atom and 22.7 Å³ per atom, and is listed with 6 atoms in its primitive cell. On its own mesh of k-points, that structure's gap is zero in r²SCAN.", "The relaxed crystal is itself among the listed phases, one from the Materials Project, and the Materials Project or the COD lists a sample in its space group.", "No lower state came from starting with parallel or opposed spins."]}, "run_times": {"relaxation_and_ground_state": ["Our DFT code, r²SCAN single point, 10 runs: from 7 s (6 atoms, 320 k-points, light settings) to 19 s (12 atoms, 192 k-points, spin-polarised, light settings) on 4 vCPUs (AMD EPYC), summing to 1.8 min.", "Our DFT code, r²SCAN single point, 3 runs (12 atoms, spin-polarised, light settings): from 8 s (160 k-points) to 14 s (256 k-points) on 16 vCPUs (AMD EPYC), summing to 33 s.", "Our DFT code, r²SCAN relaxation (6 atoms, 384 k-points, 5 steps): 11 s on 4 vCPUs (AMD EPYC).", "Our DFT code, r²SCAN single point with band energies (6 atoms, 486 k-points, bands at 138 k-points): 17 s on 4 vCPUs (AMD EPYC)."]}}